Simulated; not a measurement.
{"formula": "BeSe", "space_group": "F-43m", "property": "an insulator's quasiparticle gap, as photoemission measures it", "method": {"name": "G₀W₀, starting from the crystal as relaxed in r²SCAN", "program": "dft", "settings": {"start": "PBE"}, "as_run": ["G₀W₀ from PBE, by the DFT code, on the structure that r²SCAN relaxed in the DFT code, with the screening's full dependence on frequency and without spin–orbit coupling or phonons."], "by_quantity": ["band gap, least direct gap: G₀W₀ from PBE"], "in_general": "One step of many-body perturbation theory corrects a starting functional's band edges for screened exchange and correlation. Excitons, phonons and spin–orbit coupling, which usually lower absorption edges, are left out. Started from r²SCAN it averaged 0.1 eV above 24 simple solids' measured gaps, and started from HSE06 0.3, scattering by 0.2. From r²SCAN, shallow filled d levels left gaps too narrow, by 1.4 eV in CuCl and 0.5 in ZnO, probably partly because our basis is incomplete. The DFT code calculates the quasiparticle levels. Our own scripts extrapolate them in plane waves and k-points, interpolate the corrections onto the crystal's denser bands, and for heavy atoms may estimate spin–orbit coupling from its effect in r²SCAN.", "caveats": ["One step of GW depends on its start. From PBE it usually leaves gaps too narrow, most with shallow filled d levels, or where it more than doubles PBE's gap."]}, "notes": ["G₀W₀ from PBE, by the DFT code, on the structure that r²SCAN relaxed in the DFT code, with the screening's full dependence on frequency and without spin–orbit coupling or phonons."], "structure": {"cell": {"a": 5.162}, "sites": [["Be", "4a", 0, 0, 0], ["Se", "4c", 0.25, 0.25, 0.25]], "relaxed_in": "r²SCAN", "starting_structure": "a calculated one from the Materials Project"}, "values": {"band_gap_by_G₀W₀_from_PBE_in_eV": 4.08, "least_direct_gap_by_G₀W₀_from_PBE_in_eV": 5.76, "excess_of_the_least_direct_gap_over_the_band_gap_by_G₀W₀_from_PBE_in_eV": 1.68}, "notes_on_the_results": {"notes": ["Band gap by G₀W₀: 4.08 eV, indirect, from Γ to X. The least direct gap is 5.76 eV, at Γ.", "In PBE, G₀W₀'s two edge states lie 2.66 eV apart. With bare exact exchange in place of PBE's exchange and correlation they would lie 9.1 eV apart, so screening takes back 5.0 eV. The quasiparticles' weights Z are 0.80 at the top and 0.82 at the bottom.", "Convergence: 128 k-points, with the screening and the empty bands cut off at 100 eV, give an unconverged 3.70 eV. Extrapolating the mesh, from 64 and 128 points, changes that by +0.07 eV. Extrapolating the basis, by runs with harder PAW files and cutoffs of up to 600 eV on a coarser mesh, changes it by +0.32 eV. The numerical error is about ±0.08 eV, mostly from the k-mesh.", "Spin–orbit coupling narrows r²SCAN's gap by 0.14 eV."], "on_the_method": {"caveats": ["The numerical error is about ±0.08 eV, mostly from the k-mesh."], "uncertainty_of_the_calculation": {"band gap": "0.08 eV"}}}, "run_times": {"this_calculation": ["G₀W₀@PBE quasiparticle energies with their ground state, 6 runs (2 atoms): from 2 s (16 k-points, 87 bands, 100 eV screening cutoff) to 4.7 min (16 k-points, 1,158 bands, 600 eV screening cutoff) on 4 vCPUs (Intel Xeon), summing to 6.9 min.", "r²SCAN single point with band energies (2 atoms, 7×7×7 k-mesh, bands at 9 k-points): 7 s on 4 vCPUs (Intel Xeon).", "r²SCAN+SOC single point with band energies (2 atoms, 7×7×7 k-mesh, with a search for the band edges over many further k-points): 8 s on 4 vCPUs (Intel Xeon).", "Together these used 29 vCPU-minutes."]}}